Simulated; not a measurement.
{"title": "Diffusion of B through NbO-type WN, as an interstitial", "series": ["B in conducting nitrides, between the sites", "Light impurities in NbO-type WN, between the sites"], "method": "Plane-wave PAW DFT in VASP 6.6.1, in a neutral periodic cell of the ideal crystal, of fixed size, with no spin–orbit coupling. The supercells have no spin, though PBEsol tested the guest's main structures for a moment. The learned potentials PET-OMat-S 1.0 and PET-MAD-S 1.6 proposed structures and shaped the optimiser's steps, and give none of the values. r²SCAN relaxed them with quicker settings: a coarse 2×2×2 k-mesh, a smearing of 0.2 eV, a cutoff of 400 eV, and softer PAW datasets, some with fewer semicore shells. Those also gave the guest's force constants, by central differences with the host held still. Its final energies are single points at 500 eV, with the recommended or harder datasets, on a 5×5×5 mesh in the coarse mesh's density (Harris's energy), extrapolated from a smearing of 0.1 eV to none. For those each structure was given any symmetry that it had within 0.1 Å, and stretched to those datasets' lattice, which was relaxed at 800 eV. r²SCAN+rVV10, PBEsol and RPBE gave single points at those structures on the coarse mesh, stretched to each one's own lattice (for r²SCAN+rVV10 only to first order, by the pressure), and take r²SCAN's correction for the mesh and its force constants. Each relaxed its own gases and elements.", "search": "Between them the potentials found 39 forms and tried 176 paths. r²SCAN's runs on those that could matter numbered 74 for single points, 1 for relaxations and 1 for searches for saddles. Each new saddle that converged was followed down to its ends. Twenty random cases were searched again, harder and from another seed but with the same potentials. They gave no path that was over 0.02 eV (1%) lower. The guest may push out a host atom that stays near, but the crystal has no other defect. In a real film, grain boundaries are often much faster than the lattice.", "definitions": "A migration barrier is the highest saddle of the lowest path found on which the guest can travel without end in those directions, over its lowest form. Directions are on the conventional cell's three axes. The diffusivity is a lone interstitial's, from harmonic transition-state theory for each hop found, summed over the crystal's network of them. It counts only the guest's own vibrations, and leaves out the host's, tunnelling, recrossing, expansion, melting and changes of phase. The theory fails where a barrier is under a few kT, and an error of 0.1 eV is 0.75 decades at 400 °C. The activation energy and D₀ are those of the tangent to ln D against 1/kT. The permeability is the interstitials' steady flux times a film's thickness, with 1 bar of each named gas on one side and no guest on the other. It assumes a dilute solution, surfaces in equilibrium with the gases, and that no compound of the guest forms, so under a reactive gas it's only a coefficient, to be scaled down to the guest's real activity. A relaxation volume is the defect's swelling of the crystal at a fixed shape: the rise in the cell's pressure times its volume, over the bulk modulus for an even scaling of the perfect crystal. A free crystal's can differ much where the crystal is anisotropic or its atoms shift under pressure, and a small one even in sign. The strain energy is roughly what the even swelling would release, and hasn't been taken off.", "known_errors": "The main method was set against measurements of B, C, N or O in compounds: 1 of its activation energies was off by 8% (0.17 eV too high). That had too few cases for a verdict. Any other quantity here is unchecked. In tests, a still finer mesh moved barriers by up to 0.04 eV (3%) in eight cases, harder datasets at 600 eV by up to 0.01 eV (1%) in six, and a self-consistent density by as much in five. The fine mesh's own correction can be 0.2 eV (about 10%), so the path that the coarse one chose may not be quite the lowest. The cell's size wasn't tested. Relaxation volumes come from the coarse mesh, and were up to 12% off for five interstitials, and probably about 20% for copper's vacancy, though one doubtful test gave 50%. A hop that seemed to lie well under the highest had only one single point, which can miss its top.", "doubts": ["Some of these results are doubtful; see the notes after them."], "host": {"name": "NbO-type WN", "structure": "NbO type, which is rock salt with ordered vacancies on a quarter of both sites", "space_group": "Pm-3m (221)", "r²SCAN lattice constants, Å": [4.107, 4.107, 4.107], "r²SCAN bulk modulus, under a uniform stretch with no relaxation, GPa": 372, "supercell": "96 sites, about 12 Å or more from their images", "formation energy, eV per atom": {"r²SCAN": -0.45, "r²SCAN+rVV10": -0.51, "PBEsol": -0.54, "RPBE": -0.23}, "r²SCAN mean Bader charges, e": {"W": 1.46, "N": -1.46}}, "traps": "In r²SCAN, the W vacancy binds this guest by 0.90 eV. Such traps lower the effective diffusivity, but not the steady permeation by interstitials.", "values": {"migration barrier in all three dimensions, eV": {"static": {"r²SCAN": 5.52, "r²SCAN+rVV10": 5.58, "PBEsol": 5.34, "RPBE": 5.15}, "with zero-point energies": {"r²SCAN": 5.48, "r²SCAN+rVV10": 5.54, "PBEsol": 5.31, "RPBE": 5.12}}, "agreement": "r²SCAN, r²SCAN+rVV10, PBEsol and RPBE put the lowest static barrier from 5.15 to 5.58 eV, a spread of 8% of r²SCAN's value.", "diffusivity": {"log₁₀ D, with D in m²/s": {"100 °C": {"r²SCAN": -79.2, "r²SCAN+rVV10": -80.0, "PBEsol": -76.9, "RPBE": -74.2}, "400 °C": {"r²SCAN": -46.0, "r²SCAN+rVV10": -46.5, "PBEsol": -44.8, "RPBE": -43.3}, "800 °C": {"r²SCAN": -30.7, "r²SCAN+rVV10": -30.9, "PBEsol": -29.8, "RPBE": -28.9}}, "activation energy at 400 °C, eV": {"r²SCAN": 5.51, "r²SCAN+rVV10": 5.57, "PBEsol": 5.34, "RPBE": 5.15}, "log₁₀ D₀ at 400 °C, with D₀ in m²/s": {"r²SCAN": -4.8, "r²SCAN+rVV10": -4.8, "PBEsol": -4.8, "RPBE": -4.8}}, "log₁₀ of the permeability, in atoms m⁻¹ s⁻¹": {"under B₂H₆ and H₂": {"100 °C": {"r²SCAN": -41.6, "r²SCAN+rVV10": -41.1, "PBEsol": -39.4, "RPBE": -38.4}, "400 °C": {"r²SCAN": -10.5, "r²SCAN+rVV10": -10.2, "PBEsol": -9.3, "RPBE": -8.7}, "800 °C": {"r²SCAN": 4.1, "r²SCAN+rVV10": 4.2, "PBEsol": 4.8, "RPBE": 5.2}}}}, "the lowest form, in r²SCAN": {"form": "The guest lies 2.05 Å from the nearest site, which is one of W.", "guest's nearest atoms' distances, Å": {"W": [2.15, 2.15, 2.15, 2.15, 2.15, 2.15]}, "guest's Bader charge, e": -1.01, "guest's Bader volume, Å³": 8.3, "quanta of the guest's vibrations, meV": [95, 95, 95], "relaxation volume, Å³": 5.3, "strain energy of the fixed cell, eV": 0.03, "atoms around the guest (x y z from it, Å)": "W 0.00 -2.15 0.00; W -2.15 0.00 0.00; W 0.00 0.00 2.15; W 0.00 0.00 -2.15; W 2.15 0.00 0.00; W 0.00 2.15 0.00; N -2.06 -2.06 0.00; N 0.00 -2.06 2.06; N -2.06 0.00 2.06; N 2.06 0.00 -2.06; N 2.06 2.06 0.00; N 0.00 2.06 -2.06; N 0.00 -2.06 -2.06; N 2.06 -2.06 0.00; N 2.06 0.00 2.06; N -2.06 0.00 -2.06; N 0.00 2.06 2.06; N -2.06 2.06 0.00"}, "the highest saddle for travel in all three dimensions, in r²SCAN": {"on a hop in which": "the guest moves 2.52 Å", "form": "The guest lies 1.52 Å from the nearest site, which is one of W.", "guest's nearest atoms' distances, Å": {"N": [1.48]}, "guest's Bader charge, e": 0.6, "guest's Bader volume, Å³": 5.1, "quanta of the guest's vibrations across the path, meV": [94, 128], "relaxation volume, Å³": 9.9, "strain energy of the fixed cell, eV": 0.1, "atoms around the guest (x y z from it, Å)": "N 0.37 1.02 1.02; W 0.58 -1.21 1.40; W 0.58 1.40 -1.21; W -1.67 -0.92 -0.92; N -1.63 -1.01 1.16; N -1.63 1.16 -1.01; W 2.42 -0.93 -0.93; N 2.53 1.15 -0.97; N 2.53 -0.97 1.15; W 0.43 -2.99 -0.97; W 0.43 -0.97 -2.99; N 0.45 -3.11 1.13; N 0.45 1.13 -3.11; W 0.42 1.10 3.15; W 0.42 3.15 1.10"}, "path": {"about": "These hops can be repeated without end, with any steps between forms that differ by under 0.35 Å, which are taken to have no barrier and aren't listed. Energies here are r²SCAN's with the quicker settings, which can be 0.1 eV or more off, over form A, which is the lowest. A form with no energy wasn't fully relaxed in DFT, and its shape may be a learned potential's.", "forms": {"A": {"energy, eV": 0.0, "form": "The guest lies 2.05 Å from the nearest site, which is one of W.", "guest's nearest atoms' distances, Å": {"W": [2.15, 2.15, 2.15, 2.15, 2.15, 2.15]}}, "B": {"energy, eV": null, "form": "The guest lies 1.68 Å from the nearest site, which is one of N.", "guest's nearest atoms' distances, Å": {"N": [1.46, 1.47, 1.47]}}, "C": {"energy, eV": null, "form": "The guest lies 1.71 Å from the nearest site, which is one of N.", "guest's nearest atoms' distances, Å": {"N": [1.47, 1.47, 1.47]}}}, "hops": [{"from": "A", "to": "B", "in which": "the guest moves 2.52 Å", "top, eV": 5.36}, {"from": "C", "to": "C", "top, eV": null, "note": "No saddle was shown to join these forms. The path is a learned potential's or a straight one, which DFT checked only by single points."}, {"from": "B", "to": "A", "in which": "the guest moves 2.52 Å", "top, eV": 5.36}]}, "notes_on_the_results": {"doubts": ["So high a barrier has many rival paths, and may be too high."]}, "run_times": ["a perfect crystal, relaxed in r²SCAN in VASP, 4 runs (1 to 12 atoms): 75 to 417 s each on 32 vCPUs (AMD EPYC, Intel Xeon).", "a perfect crystal, relaxed in PBEsol in VASP, 3 runs (1 to 12 atoms): 55 to 209 s each on 32 vCPUs (AMD EPYC, Intel Xeon).", "a perfect crystal, relaxed in RPBE in VASP, 3 runs (1 to 12 atoms): 168 to 324 s each on 32 vCPUs (AMD EPYC).", "a perfect crystal, relaxed in r²SCAN+rVV10 in VASP, 3 runs (1 to 12 atoms): 73 to 400 s each on 32 vCPUs (AMD EPYC, Intel Xeon).", "a reference gas, relaxed in r²SCAN in VASP, with its vibrations, 3 runs (2 to 8 atoms): 197 to 926 s each on 16 vCPUs (AMD EPYC).", "a reference gas, relaxed in PBEsol in VASP, with its vibrations, 3 runs (2 to 8 atoms): 131 to 347 s each on 16 vCPUs (AMD EPYC).", "a reference gas, relaxed in RPBE in VASP, with its vibrations, 3 runs (2 to 8 atoms): 90 to 338 s each on 16 vCPUs (AMD EPYC).", "a reference gas, relaxed in r²SCAN+rVV10 in VASP, with its vibrations, 3 runs (2 to 8 atoms): 550 to 2,376 s each on 16 vCPUs (AMD EPYC).", "single points in r²SCAN and r²SCAN+rVV10 in VASP, with Bader charges by critic2, and r²SCAN's levels on the fine mesh, 3 runs (96 to 97 atoms): 2,081 to 3,905 s each on 32 vCPUs (AMD EPYC, Intel Xeon).", "a PBEsol single point in VASP, on the coarse mesh, 3 runs (96 to 97 atoms): 477 to 555 s each on 16 vCPUs (AMD EPYC, Intel Xeon).", "a RPBE single point in VASP, on the coarse mesh, 3 runs (96 to 97 atoms): 841 to 1,262 s each on 16 vCPUs (AMD EPYC, Intel Xeon).", "a search for forms and paths with the learned potential PET-OMat-S 1.0, which only proposes structures (97 atoms): 1,038 s on 8 vCPUs (AMD EPYC).", "a search for forms and paths with the learned potential PET-MAD-S 1.6, which only proposes structures (97 atoms): 2,603 s on 8 vCPUs (AMD EPYC).", "the choice of the next runs, with any further paths from the learned potential PET-OMat-S 1.0, 8 runs: 3 to 9 s each on 4 vCPUs (AMD EPYC).", "a r²SCAN single point in VASP, to screen a proposed structure, 74 runs (97 atoms): 440 to 1,116 s each on 16 vCPUs (AMD EPYC, Intel Xeon).", "a r²SCAN relaxation in VASP, with the guest's force constants (97 atoms): 2,669 s on 32 vCPUs (AMD EPYC).", "a r²SCAN search for a saddle in VASP, with the guest's force constants and a descent to its ends (97 atoms): 7,117 s on 32 vCPUs (AMD EPYC).", "PBEsol single points in VASP, with and without spin, 2 runs (97 atoms): 1,534 to 1,764 s each on 16 vCPUs (AMD EPYC, Intel Xeon)."]}